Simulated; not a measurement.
{"formula": "Ag2InAlO4", "space_group": "P-3m1", "property": "point defect", "of": {"defect": "O vacancy", "site": ["O", "2d", "1/3", "2/3", 0.094]}, "method": {"name": "DD-RSH-CAM supercell at one k-point, with the atoms held where r²SCAN left them after a search in PBEsol, and corrected for its size", "program": "VASP 6.6.1, with our DFT code for the band gap and the permittivities, and pydefect 0.10.1 for the correction", "known_error": "Seven anion vacancies' levels were 0.2 eV from measured ones on average."}, "notes": ["In our tests on nine oxides of Zn, Cd or main-group metals, DD-RSH-CAM's gap was always wider than the measured one, by 0.7 eV on average. So this gap may be too wide, and levels may lie nearer one edge or both than is given.", "The remaining notes are on the crystal's structure and ground state.", "r²SCAN puts Cu's and Ag's filled d levels too high, so such a compound's gap is typically 0.8 to 1.5 eV too narrow, and can close."], "caution": "Some of these results are doubtful; see the notes after them.", "values": {"host_band_gap_eV": 2.76, "stable_charges": [2, 1, 0], "further_charges_may_be_stable": true, "transition_levels": [{"charges": "+2/+1", "above_valence_band_eV": 0.83, "below_conduction_band_eV": 1.93}, {"charges": "+1/0", "above_valence_band_eV": 1.38, "below_conduction_band_eV": 1.38}]}, "structure": {"cell": {"a": 3.071, "c": 12.557}, "sites": [["Ag", "2d", "1/3", "2/3", 0.2604], ["In", "1a", 0, 0, 0], ["Al", "1b", 0, 0, 0.5], ["O", "2d", "1/3", "2/3", 0.094], ["O", "2d", "1/3", "2/3", 0.4279]], "relaxed_in": "r²SCAN", "starting_structure": "a calculated one from the Open Quantum Materials Database"}, "ground_state": {"method": "r²SCAN", "program": "our DFT code", "energy_above_hull_meV_per_atom": 96, "magnetic_order": "none"}, "notes_on_the_results": {"notes": ["Charges from +2 to 0 were calculated, in a supercell of 96 atoms whose images lie 10.6 Å apart. There, at one mean-value k-point, away from Γ, VASP relaxed six defect structures with PBEsol, and then, with r²SCAN, the best at each charge that the defect held. A relaxation stops, often at its first step in the second functional, once it is predicted to gain under 4 meV more in the first or 8 meV in the second, and that gain is counted. One that runs out of steps may have up to 50 meV left. The size correction (after Kumagai and Oba) uses a static permittivity of 7.8 to 10.8 by axis. Of two sites it is on the one that is lowest at a charge of +2, by 0.01 eV in PBEsol. Its other charges were started only there, and on another site its levels may differ.", "VASP then ran DD-RSH-CAM on three of the defect's structures and on the perfect cell, with the atoms held. Those are the states that were stable in r²SCAN or might become so, and the hybrid hasn't tested any other charge. The valence-band top is the perfect cell's highest level, moved by r²SCAN's step from its k-point to the true top, and the gap of 2.8 eV is DD-RSH-CAM's by our DFT code. DD-RSH-CAM's share of exact exchange falls from 100% at short range to 19% at long range, which is the inverse of the crystal's electronic permittivity, and is half way between at 0.3 Å.", "As the Fermi level rises through the gap, the defect's charge seems to go from +2 to +1, then 0. (+2/+1) lies 0.83 eV above the valence-band top and 1.93 eV below the conduction-band bottom. (+1/0) lies 1.38 eV above the valence-band top and 1.38 eV below the conduction-band bottom. No negative state was found to be stable in the gap.", "Counting from the valence-band top, the study from r²SCAN's energies, in HSE06's gap of 2.0 eV, has (+2/+1) at 0.38 eV; (+1/0) at 0.81 eV. That puts (+2/+1) 1.67 eV and (+1/0) 1.24 eV below HSE06's conduction-band bottom. Not all of that study's levels are settled.", "At a charge of +2, its nearest Ag (at first 2.09 Å away) moves about 0.05 Å inwards, and its 3 nearest In (at first 2.13 Å away) move about 0.15 Å outwards. At a charge of +1, with one unpaired electron, its nearest Ag (at first 2.09 Å away) moves about 0.2 Å inwards, and its 3 nearest In (at first 2.13 Å away) move about 0.05 Å outwards. At a charge of 0, its nearest Ag (at first 2.09 Å away) moves about 0.3 Å inwards, and its 3 nearest In (at first 2.13 Å away) move about 0.1 Å inwards.", "No run was made at a negative charge, since the search stops where PBEsol shows no level of the defect's own for more electrons, so such a state isn't ruled out.", "The study in r²SCAN has these doubts, which the hybrid hasn't tested. A separate search, for the crystal's doping limits, found this defect lower, with a formation energy at the valence-band top of 1.12 eV at a charge of +2, though perhaps on another site. So a stable charge or a level may be missing or wrong here."]}, "run_times": {"this_property": ["Our DFT code, r²SCAN DFPT permittivity and Born charges with their ground state (8 atoms, 225 k-points, further k-points of its own for the field's response): 30 s on 4 vCPUs (Intel Xeon 6975P-C).", "Our DFT code, RPA@r²SCAN dielectric matrix at one q-point with its ground state (8 atoms, 9 k-points, 921 empty bands, 150 eV screening cutoff): 8 s on 16 vCPUs (AMD EPYC).", "Our DFT code, DD-RSH-CAM single point (8 atoms, 225 k-points): 45 s on 16 vCPUs (AMD EPYC).", "Our DFT code, DD-RSH-CAM's screened stand-in single point with band energies (8 atoms, 225 k-points, bands at 2 k-points): 53 s on 16 vCPUs (Intel Xeon).", "Our DFT code, r²SCAN single point (8 atoms, 144 k-points): 8 s on 4 vCPUs (Intel Xeon).", "Our DFT code, HSE06 single point with band energies (8 atoms, 225 k-points, bands at 2 k-points): 27 s on 16 vCPUs (AMD EPYC).", "Our DFT code, r²SCAN single point with band energies (8 atoms, 225 k-points, bands at 4 k-points): 9 s on 4 vCPUs (Intel Xeon).", "Our DFT code, r²SCAN DFPT Γ-point phonons, permittivity and Born charges with their ground state (8 atoms, 225 k-points, further k-points of its own for the field's response): 31 s on 16 vCPUs (AMD EPYC).", "pydefect, finite-size charge corrections, 8 runs: 2 to 3 s each on 4 vCPUs, summing to 20 s.", "Its runs, timed or not, include those on the perfect crystal, and the semilocal search for the defect's structures."]}}